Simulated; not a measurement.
{"formula": "Rb4OsN3", "space_group": "P-1", "property": "refractive index and optical absorption", "method": {"name": "r²SCAN+rVV10 by independent particles, moved to HSE06's gap, without excitons, local fields, phonons or spin–orbit coupling", "program": "dft", "known_error": "We have no test on magnets, and in our tests on 54 other crystals with direct gaps over 1.2 eV, it missed the refractive index measured below the gap by 3% on average."}, "notes": ["Spin–orbit coupling, which is left out, may change the gap and this spectrum.", "The onsets share the error of HSE06's gap. We have no test on such magnets, and in our tests on 44 magnetic insulators of 3d metals HSE06 missed the measured gap by 0.7 eV on average.", "The remaining notes are on the crystal's structure and ground state.", "r²SCAN+rVV10 can choose the wrong magnetic order, or give one to a crystal that really has none."], "caution": "Some of these results are doubtful; see the notes after them.", "values": {"refractive_index_at_long_wavelengths": 2.1, "electronic_permittivity": 4.4, "refractive_index_at_589_nm": 1.92, "refractive_index_at_589_nm_by_polarisation": {"at 47° from c": 1.64, "at 17° from b": 2.04, "at 43° from c": 2.08}, "birefringence_at_long_wavelengths": 0.202, "birefringence_at_589_nm": 0.445, "abbe_number": null, "onset_of_direct_absorption_at_1_per_μm_eV": 1.24, "onset_above_band_gap_eV": 0.12, "onset_of_direct_absorption_at_10_per_μm_eV": 3.92, "direct_absorption_at_589_nm_per_μm": 2.3, "efficiency_of_an_ideal_solar_cell_0.5_μm_thick_by_direct_absorption_percent": 27.6}, "structure": {"cell": {"a": 6.803, "b": 6.897, "c": 9.98, "alpha": 80.26, "beta": 71.01, "gamma": 62.31}, "sites": [["Rb", "2i", 0.0432, 0.2818, 0.3922], ["Rb", "2i", 0.2118, 0.2089, -0.0002], ["Rb", "2i", 0.2649, 0.6697, 0.1257], ["Rb", "2i", 0.488, 0.2185, 0.6215], ["Os", "2i", 0.3077, 0.8087, 0.7545], ["N", "2i", 0.144, 1.0285, 0.6556], ["N", "2i", 0.2635, 0.5666, 0.8185], ["N", "2i", 0.4759, 0.1789, 0.1802]], "relaxed_in": "r²SCAN+rVV10", "starting_structure": "a guess, made by putting other elements into another crystal's structure, and relaxing or resizing it with learned potentials"}, "ground_state": {"method": "r²SCAN+rVV10", "program": "dft", "energy_above_hull_meV_per_atom": 0, "magnetic_order": "antiferromagnetic"}, "notes_on_the_results": {"notes": ["Every transition is moved up by 0.70 eV, which makes the least direct gap 1.12 eV, as in HSE06. That is also its band gap.", "The transition across r²SCAN+rVV10's least direct gap, at Γ, is weak: its Kane energy 2|p|²/m is 0.01 eV, as a mean over polarisations. No transition at that point up to 3.0 eV higher has a mean Kane energy of 1 eV.", "Some polarisation reaches 1 per μm at 1.15 eV, and at 1.67 eV all of them do, a spread of 0.52 eV. The first polarisation lies at 54° from a and the last at 41° from b, 73° apart.", "Up to 8 eV, the mean ε₂, smoothed by 0.1 eV, has 5 peaks, of which the lowest in energy and the most prominent are 1.4 at 1.4 eV, 6.3 at 4.8 eV, 4.4 at 6.0 eV and 4.1 at 6.6 eV.", "Light of 589 nm lies above the direct gap, so the index there is the real part of a complex one, which we haven't tested and which can change fast with the wavelength. The mean index doesn't rise from 656 nm to 486, where it is 2.09 and 2.08, so it has no Abbe number.", "The mean indices, the absorption, its onsets and the efficiency are from n and k averaged over the three principal polarisations, whose permittivities are the eigenvalues of the complex tensor. The electronic permittivity is the mean of those eigenvalues in the static limit, and so needn't be the mean index squared. At 589 nm the three polarisations have indices of 1.65, 2.06 and 2.06, and coefficients 4πk/λ of 3.6, 0.65 and 2.7 per μm. The principal polarisations aren't all linear here, so their indices differ from those of linear ones, which give the birefringence. The onsets that are given for single polarisations are for linear ones, which needn't be these. Where the polarisations differ much, a real film or powder can be far from their mean, depending on its grains' size and orientation.", "Sunlight (AM1.5G) offers 43.8 mA/cm² above the band gap of 1.12 eV, of which a film 500 nm thick on a mirror, with no reflection at its front, absorbs 36.4. With only the radiative loss of a perfect absorber with that gap, a film's efficiency would be 27.6%. That is as uncertain as the absorption near the edge.", "The shift exceeds the gap that it corrects, so the strength of the absorption near the edge is uncertain. Where that absorption is strong, the index is uncertain too, even at long wavelengths. In a magnet one shift for all transitions is crude, and those within an ion's own shell, which colour many such crystals, are missing. If p, d or f levels of Os form a band edge, spin–orbit coupling mixes them, which can brighten a weak or forbidden transition, though not one that parity forbids, and can shrink the spread between polarisations.", "HSE06 can hold up moments and open a false gap in a compound of a 4d or 5d metal that is really a metal, as many ruthenates and molybdates are.", "The remaining notes are on the crystal's structure and ground state.", "In r²SCAN+rVV10, a gap as narrow as this crystal's is often half the real one, or less."]}, "run_times": {"this_property": ["HSE06 single point with band energies (16 atoms, 18 k-points, bands at 7 k-points, spin-polarised): 1.8 min on 16 vCPUs (Intel Xeon).", "r²SCAN+rVV10 single point with independent-particle optics (16 atoms, 120 k-points, 149 bands, k·p interpolation between the k-points, spin-polarised): 71 s on 16 vCPUs (AMD EPYC).", "r²SCAN+rVV10 single point with independent-particle optics (16 atoms, 120 k-points, 1 k-point for the optics, 31 empty bands, spin-polarised): 3.0 min on 16 vCPUs (Intel Xeon).", "Together these used 95 vCPU-minutes."]}}